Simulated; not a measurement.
{"material": "amorphous Be₀.₈Hf₀.₂O₁.₂ on InGaAs₂", "family": "amorphous insulators on silicon, germanium and other cubic channels", "design": {"channel": "InGaAs2", "host": "Be", "guest": "Hf", "share": 0.2, "nitrogen": 0}, "what": "one periodic stack of amorphous Be₀.₈Hf₀.₂O₁.₂ and InGaAs₂(001), with two interfaces", "formula": "Be68Ga24Hf17In24As40O114", "method": "A stack is periodic, with two abrupt interfaces on InGaAs₂(001), and has no native oxide, interlayer, hydrogen or fixed charge. Both of the channel's faces end in Ga and In. The insulator has just enough extra anions to take the electrons of the faces' cut bonds. The channel is an unstrained, ordered cell of eight atoms, and not a random alloy. The insulator was melted and quenched between the faces by the learned potential PET-MAD, with every mass set to 25 u, under restraints that keep the channel whole, its back bonds free of anions, the anions apart and the film unpolarised. Then r²SCAN relaxed it for up to about eight steps at one k-point, with the channel's inner planes held, and lined up the two sides by the potentials at their atoms. The insulator's edges are medians over 6 cells of the glass alone, which PET-MAD quenched and r²SCAN relaxed. They are from PBE0 with 1/ε∞ of exact exchange, in one snapshot of PET-MAD's zero-point and 300 K vibrations. The channel's edges are HSE06's at r²SCAN's lattice, with the valence edge raised as spin–orbit coupling raises r²SCAN's. The code is our DFT code, but for the channel's lattice and spin–orbit shift and the glass's ε∞, which are VASP's.", "check_against_measurements": {"summary": "This method failed its check, against internal photoemission from one group on 12 channels and photoemission from seven groups on silicon. Between channels, a change in the insulator's conduction edge over the channel's valence edge was 0.68 eV off (root mean square), where 0.5 was allowed and predicting no change gives 0.70. A change of insulator was 0.69 eV off for electrons, against 0.64, and 0.87 for holes, against 0.92. Without silica, both were about twice as far off as predicting no change. Against internal photoemission, the conduction edges of insulators other than silica lay 0.5 eV too low on silicon, on average, and 0.5 eV too high on germanium. Barriers for holes were 0.7 eV too high on average, and Al₂O₃'s and HfO₂'s on silicon 0.9 to 2.3 eV too high. Nine of the alloy channels weren't compared, SiGe among them. The channel's gap, which the barrier for electrons subtracts, is unchecked, as are the density, the permittivity and the bonds.", "properties": {}}, "caveats": ["The potential feels no long-range field, and it sets where the ions near the interface end up, and so the interface's dipole. Melting eight pairs again in r²SCAN moved their mean barriers by up to 0.7 eV, and the standard errors leave that out.", "A stack has a gap if r²SCAN gives it over 0.3 eV at its one k-point. The others are averaged in, and the mean is unsound if they are the majority.", "By our own rule, a cell is partly crystallised if its cations' strongest Bragg peak is over half a perfect crystal's. Glassy ones have 0.15 to 0.4 of it, and some lie between.", "The hybrid's gaps of these glasses can miss those of real films by about 2 eV either way. Silica's is 9.9 eV against a measured 8.9 (Afanas'ev and Stesmans, 2000)."], "this_stack": {"electron_barrier_ev": 3.696, "hole_barrier_ev": 3.198, "r2scan_gap_at_one_k_point_ev": 1.564}, "mean_of_all_stacks": {"electron_barrier_ev": 3.637, "hole_barrier_ev": 3.256, "percent_with_a_gap": 100.0}, "partly_crystallised": false, "strongest_bragg_peak_of_the_cations": 0.144, "mean_atom_of_the_channel_faces": {"bonds_to_insulator_anions": 2.0, "bonds_to_insulator_cations": 0.25, "bonds_along_the_face": 0.0, "share_with_under_four_bonds": 0.0}, "largest_force_left_ev_angstrom": 0.076, "quench_ps": 15.3, "structure_from_learned_potential": {"lattice_angstrom": [[11.782, 0.0, 0.0], [0.0, 11.782, 0.0], [0.0, 0.0, 31.159]], "sites_fractional": [["Ga", 0.01, 0.992, 0.464], ["In", 0.2629, 0.2711, 0.4791], ["Ga", 0.9574, 0.4613, 0.469], ["In", 0.2565, 0.7539, 0.4734], ["Ga", 0.5527, 0.0333, 0.4687], ["In", 0.7485, 0.2411, 0.4635], ["Ga", 0.4689, 0.4986, 0.4781], ["In", 0.7938, 0.7743, 0.4645], ["As", 0.1109, 0.3667, 0.4277], ["As", 0.3956, 0.1373, 0.4302], ["As", 0.1274, 0.8677, 0.4213], ["As", 0.3932, 0.6341, 0.4255], ["As", 0.6006, 0.3771, 0.4287], ["As", 0.8936, 0.1235, 0.421], ["As", 0.6277, 0.8767, 0.4246], ["As", 0.8862, 0.6153, 0.4214], ["Ga", 0.0044, 0.2508, 0.3762], ["In", 0.2605, 0.0079, 0.3798], ["Ga", 0.0038, 0.7471, 0.3763], ["In", 0.2501, 0.5031, 0.3811], ["Ga", 0.4984, 0.2541, 0.3779], ["In", 0.7537, 0.003, 0.3757], ["Ga", 0.5055, 0.7524, 0.3774], ["In", 0.7395, 0.4944, 0.3784], ["As", 0.1151, 0.125, 0.3308], ["As", 0.385, 0.375, 0.3308], ["As", 0.1151, 0.625, 0.3308], ["As", 0.385, 0.875, 0.3308], ["As", 0.6151, 0.125, 0.3308], ["As", 0.885, 0.375, 0.3308], ["As", 0.6151, 0.625, 0.3308], ["As", 0.885, 0.875, 0.3308], ["Ga", 0.0, 0.0, 0.2836], ["In", 0.25, 0.25, 0.2836], ["Ga", 0.0, 0.5, 0.2836], ["In", 0.25, 0.75, 0.2836], ["Ga", 0.5, 0.0, 0.2836], ["In", 0.75, 0.25, 0.2836], ["Ga", 0.5, 0.5, 0.2836], ["In", 0.75, 0.75, 0.2836], ["As", 0.1151, 0.375, 0.2363], ["As", 0.385, 0.125, 0.2363], ["As", 0.1151, 0.875, 0.2363], ["As", 0.385, 0.625, 0.2363], ["As", 0.6151, 0.375, 0.2363], ["As", 0.885, 0.125, 0.2363], ["As", 0.6151, 0.875, 0.2363], ["As", 0.885, 0.625, 0.2363], ["Ga", 0.0, 0.25, 0.1891], ["In", 0.25, 0.0, 0.1891], ["Ga", 0.0, 0.75, 0.1891], ["In", 0.25, 0.5, 0.1891], ["Ga", 0.5, 0.25, 0.1891], ["In", 0.75, 0.0, 0.1891], ["Ga", 0.5, 0.75, 0.1891], ["In", 0.75, 0.5, 0.1891], ["As", 0.1151, 0.125, 0.1418], ["As", 0.385, 0.375, 0.1418], ["As", 0.1151, 0.625, 0.1418], ["As", 0.385, 0.875, 0.1418], ["As", 0.6151, 0.125, 0.1418], ["As", 0.885, 0.375, 0.1418], ["As", 0.6151, 0.625, 0.1418], ["As", 0.885, 0.875, 0.1418], ["Ga", 0.9971, 0.9985, 0.0937], ["In", 0.2458, 0.2544, 0.0951], ["Ga", 0.0047, 0.5036, 0.0934], ["In", 0.2493, 0.7517, 0.0914], ["Ga", 0.5027, 0.995, 0.0941], ["In", 0.7491, 0.2507, 0.0979], ["Ga", 0.4912, 0.5121, 0.0969], ["In", 0.7536, 0.7547, 0.0909], ["As", 0.1297, 0.3904, 0.0457], ["As", 0.375, 0.1169, 0.0495], ["As", 0.1182, 0.8838, 0.0414], ["As", 0.3882, 0.6294, 0.0425], ["As", 0.6175, 0.3909, 0.0582], ["As", 0.8724, 0.1217, 0.0509], ["As", 0.627, 0.8915, 0.0425], ["As", 0.8982, 0.6298, 0.0422], ["Ga", 0.9843, 0.2653, 0.0154], ["In", 0.2187, 0.0428, 0.9936], ["Ga", 0.0315, 0.7406, 0.9934], ["In", 0.2987, 0.4732, 0.9912], ["Ga", 0.5042, 0.2526, 0.02], ["In", 0.7223, 0.0573, 0.9915], ["Ga", 0.5169, 0.7579, 0.9986], ["In", 0.7588, 0.4886, 0.0055], ["O", 0.0157, 0.4273, 0.5914], ["O", 0.1076, 0.0721, 0.4975], ["O", 0.6163, 0.2195, 0.6836], ["O", 0.42, 0.7848, 0.6735], ["Be", 0.0167, 0.4239, 0.7447], ["O", 0.5445, 0.5888, 0.6541], ["Be", 0.5454, 0.5335, 0.7009], ["Be", 0.7915, 0.1156, 0.8971], ["Be", 0.1215, 0.7927, 0.5966], ["Hf", 0.718, 0.6488, 0.6492], ["O", 0.4536, 0.8648, 0.9622], ["O", 0.4319, 0.6858, 0.8994], ["O", 0.2493, 0.1241, 0.732], ["Be", 0.7661, 0.6292, 0.5584], ["O", 0.0118, 0.1709, 0.5902], ["Be", 0.0175, 0.1465, 0.8617], ["Be", 0.0677, 0.5713, 0.8465], ["Be", 0.6957, 0.4371, 0.804], ["Hf", 0.9214, 0.9107, 0.903], ["O", 0.1065, 0.4436, 0.8611], ["O", 0.9023, 0.15, 0.7113], ["O", 0.2103, 0.8907, 0.7312], ["O", 0.8373, 0.3732, 0.4948], ["O", 0.7205, 0.0356, 0.7177], ["O", 0.12, 0.6183, 0.8004], ["O", 0.9236, 0.0578, 0.8641], ["O", 0.2857, 0.457, 0.7249], ["Be", 0.092, 0.6273, 0.5288], ["O", 0.9005, 0.4218, 0.9058], ["O", 0.2953, 0.7465, 0.7999], ["Hf", 0.3416, 0.259, 0.5958], ["O", 0.2832, 0.0918, 0.594], ["Be", 0.7615, 0.4124, 0.5345], ["O", 0.9223, 0.8797, 0.49], ["Be", 0.9273, 0.5869, 0.6921], ["O", 0.7398, 0.7364, 0.8143], ["O", 0.0633, 0.1213, 0.7747], ["O", 0.2343, 0.1303, 0.9356], ["Be", 0.8781, 0.4846, 0.8089], ["Be", 0.0466, 0.2884, 0.6104], ["O", 0.8913, 0.8065, 0.8565], ["Be", 0.1814, 0.9472, 0.8652], ["O", 0.6703, 0.9364, 0.5563], ["Be", 0.527, 0.1152, 0.6694], ["Be", 0.1074, 0.3615, 0.6728], ["O", 0.5272, 0.7597, 0.8074], ["Hf", 0.3332, 0.3147, 0.8204], ["O", 0.6754, 0.1043, 0.4975], ["Be", 0.5059, 0.4571, 0.8412], ["Be", 0.1523, 0.4547, 0.61], ["O", 0.6171, 0.7904, 0.8858], ["Be", 0.2604, 0.514, 0.5273], ["O", 0.8485, 0.176, 0.7894], ["Be", 0.6299, 0.788, 0.8369], ["O", 0.5134, 0.3194, 0.8268], ["O", 0.9959, 0.55, 0.732], ["O", 0.8741, 0.0218, 0.5564], ["O", 0.6016, 0.6479, 0.9698], ["O", 0.2323, 0.5196, 0.5762], ["O", 0.6791, 0.5495, 0.7102], ["Be", 0.849, 0.035, 0.6879], ["Be", 0.7441, 0.0464, 0.5446], ["O", 0.2431, 0.4981, 0.9287], ["Be", 0.459, 0.841, 0.5192], ["Hf", 0.2339, 0.7948, 0.6763], ["O", 0.7831, 0.744, 0.5316], ["Be", 0.7095, 0.0792, 0.6247], ["Be", 0.6684, 0.8106, 0.5452], ["Hf", 0.5932, 0.6203, 0.908], ["O", 0.2807, 0.2938, 0.8795], ["O", 0.4329, 0.3517, 0.978], ["O", 0.0944, 0.898, 0.8991], ["O", 0.639, 0.7888, 0.732], ["O", 0.1034, 0.3165, 0.9249], ["O", 0.7026, 0.4253, 0.9468], ["Be", 0.4144, 0.8134, 0.7989], ["O", 0.2318, 0.2384, 0.5421], ["Hf", 0.4543, 0.8492, 0.9004], ["Be", 0.8201, 0.3476, 0.9424], ["O", 0.8227, 0.9505, 0.7935], ["Hf", 0.3221, 0.587, 0.7653], ["Be", 0.1221, 0.0522, 0.8096], ["O", 0.763, 0.6156, 0.8897], ["O", 0.1337, 0.4886, 0.6597], ["O", 0.5911, 0.0272, 0.6382], ["Hf", 0.5631, 0.1378, 0.8453], ["O", 0.2471, 0.753, 0.6068], ["Be", 0.2395, 0.54, 0.6846], ["Be", 0.1347, 0.2109, 0.9488], ["O", 0.7827, 0.5231, 0.7767], ["Be", 0.8434, 0.3233, 0.8757], ["Be", 0.8244, 0.0615, 0.8231], ["O", 0.4784, 0.4103, 0.6859], ["Be", 0.4433, 0.6738, 0.6437], ["O", 0.151, 0.7013, 0.9549], ["O", 0.4775, 0.0291, 0.7054], ["O", 0.5291, 0.2005, 0.9008], ["O", 0.3387, 0.4281, 0.5003], ["Hf", 0.4067, 0.1012, 0.7557], ["O", 0.4791, 0.5926, 0.7421], ["Be", 0.5377, 0.6526, 0.5599], ["Be", 0.5168, 0.2928, 0.6692], ["Hf", 0.6394, 0.6475, 0.7702], ["Be", 0.3828, 0.9951, 0.837], ["O", 0.9561, 0.7865, 0.9444], ["O", 0.8672, 0.5312, 0.6523], ["O", 0.1833, 0.3127, 0.6234], ["O", 0.8292, 0.3462, 0.718], ["O", 0.1441, 0.1053, 0.8578], ["Be", 0.9461, 0.7667, 0.648], ["Be", 0.3546, 0.7929, 0.5791], ["Hf", 0.9306, 0.8523, 0.5571], ["O", 0.4562, 0.4035, 0.5993], ["O", 0.1997, 0.6093, 0.502], ["O", 0.4153, 0.2845, 0.7539], ["O", 0.6016, 0.5266, 0.8189], ["Be", 0.2002, 0.392, 0.9009], ["O", 0.5223, 0.4619, 0.8934], ["O", 0.9779, 0.2711, 0.8537], ["O", 0.869, 0.7733, 0.6086], ["Be", 0.6121, 0.2331, 0.5616], ["Hf", 0.563, 0.8771, 0.6871], ["O", 0.6154, 0.2002, 0.9821], ["O", 0.075, 0.785, 0.6476], ["O", 0.9262, 0.5758, 0.8438], ["Be", 0.7939, 0.9552, 0.7456], ["O", 0.0555, 0.7275, 0.5567], ["O", 0.4077, 0.9158, 0.5977], ["Hf", 0.526, 0.0211, 0.5741], ["Be", 0.5434, 0.2946, 0.7777], ["O", 0.4294, 0.6786, 0.5904], ["O", 0.2309, 0.6571, 0.7147], ["Be", 0.3014, 0.617, 0.6016], ["O", 0.8202, 0.5113, 0.5573], ["Be", 0.9445, 0.1303, 0.7581], ["Hf", 0.1352, 0.0872, 0.5592], ["O", 0.0843, 0.9284, 0.5778], ["O", 0.0079, 0.5315, 0.5171], ["O", 0.6628, 0.6344, 0.5875], ["Be", 0.0184, 0.6462, 0.7674], ["Be", 0.9355, 0.2782, 0.6984], ["O", 0.3668, 0.4824, 0.8165], ["O", 0.8891, 0.9224, 0.7125], ["O", 0.8847, 0.7121, 0.6882], ["Be", 0.0787, 0.3567, 0.8217], ["O", 0.7949, 0.2432, 0.9103], ["Be", 0.8229, 0.6884, 0.8528], ["Hf", 0.7264, 0.2057, 0.7339], ["O", 0.1791, 0.2995, 0.7946], ["O", 0.5294, 0.5354, 0.5307], ["Be", 0.143, 0.2195, 0.7538], ["O", 0.3371, 0.8063, 0.5275], ["Be", 0.2245, 0.0075, 0.7079], ["O", 0.6901, 0.1383, 0.5795], ["Be", 0.863, 0.8241, 0.8052], ["Be", 0.3137, 0.9886, 0.6209], ["Be", 0.2407, 0.8808, 0.78], ["O", 0.9746, 0.3948, 0.7908], ["O", 0.9774, 0.3203, 0.6531], ["O", 0.377, 0.9389, 0.7866], ["Be", 0.8596, 0.5324, 0.8853], ["O", 0.7956, 0.3741, 0.8323], ["O", 0.1443, 0.6737, 0.8765], ["Hf", 0.5604, 0.3325, 0.9347], ["O", 0.6476, 0.3543, 0.5493], ["O", 0.377, 0.1331, 0.8219], ["O", 0.7223, 0.0961, 0.8536], ["O", 0.0768, 0.161, 0.9875], ["Be", 0.1973, 0.6169, 0.9203], ["O", 0.2501, 0.9672, 0.6616], ["O", 0.7999, 0.0158, 0.9327], ["Be", 0.9097, 0.7997, 0.7248], ["O", 0.8323, 0.0637, 0.6384], ["O", 0.5095, 0.9795, 0.8548], ["O", 0.073, 0.316, 0.7209], ["O", 0.4858, 0.1883, 0.5625], ["Be", 0.2338, 0.1698, 0.8886], ["O", 0.6521, 0.3585, 0.7615], ["O", 0.8746, 0.3486, 0.9882], ["Be", 0.3859, 0.3785, 0.7207], ["Be", 0.8922, 0.2925, 0.8103], ["Be", 0.9484, 0.4897, 0.5569], ["Be", 0.5427, 0.4331, 0.5621], ["Be", 0.905, 0.0902, 0.598], ["Be", 0.9418, 0.4383, 0.6345], ["Be", 0.1893, 0.7031, 0.8286], ["O", 0.1579, 0.9294, 0.8143], ["Be", 0.0961, 0.7704, 0.915], ["O", 0.6595, 0.8028, 0.6459], ["Be", 0.0207, 0.3703, 0.8926], ["O", 0.4747, 0.9712, 0.5136], ["O", 0.339, 0.5696, 0.6483], ["O", 0.9409, 0.7548, 0.7697], ["O", 0.3127, 0.9291, 0.8731], ["O", 0.4302, 0.2068, 0.6498], ["Be", 0.448, 0.4859, 0.6412], ["O", 0.5793, 0.157, 0.7762], ["O", 0.5572, 0.7614, 0.5292], ["Be", 0.7483, 0.4464, 0.7347]]}, "structure_after_r2scan": {"lattice_angstrom": [[11.782, 0.0, 0.0], [0.0, 11.782, 0.0], [0.0, 0.0, 31.159]], "sites_fractional": [["Ga", 0.0059, 0.988, 0.4639], ["In", 0.2568, 0.2635, 0.4794], ["Ga", 0.9511, 0.4566, 0.4706], ["In", 0.2497, 0.7464, 0.4744], ["Ga", 0.5472, 0.03, 0.4701], ["In", 0.7439, 0.2381, 0.4667], ["Ga", 0.4633, 0.4925, 0.4791], ["In", 0.7863, 0.7698, 0.4644], ["As", 0.106, 0.3631, 0.4285], ["As", 0.3932, 0.1353, 0.4301], ["As", 0.1244, 0.8636, 0.4216], ["As", 0.3907, 0.6311, 0.4261], ["As", 0.5979, 0.3733, 0.4298], ["As", 0.8897, 0.1232, 0.4226], ["As", 0.6225, 0.8746, 0.4249], ["As", 0.8854, 0.6128, 0.4223], ["Ga", 0.0013, 0.2484, 0.3765], ["In", 0.2581, 0.0052, 0.3803], ["Ga", 0.0011, 0.7451, 0.3764], ["In", 0.2467, 0.4998, 0.382], ["Ga", 0.4974, 0.2519, 0.3778], ["In", 0.7515, 0.0011, 0.3765], ["Ga", 0.5028, 0.7502, 0.3775], ["In", 0.7379, 0.4923, 0.3792], ["As", 0.1151, 0.125, 0.3308], ["As", 0.385, 0.375, 0.3308], ["As", 0.1151, 0.625, 0.3308], ["As", 0.385, 0.875, 0.3308], ["As", 0.6151, 0.125, 0.3308], ["As", 0.885, 0.375, 0.3308], ["As", 0.6151, 0.625, 0.3308], ["As", 0.885, 0.875, 0.3308], ["Ga", 0.0, 0.0, 0.2836], ["In", 0.25, 0.25, 0.2836], ["Ga", 0.0, 0.5, 0.2836], ["In", 0.25, 0.75, 0.2836], ["Ga", 0.5, 0.0, 0.2836], ["In", 0.75, 0.25, 0.2836], ["Ga", 0.5, 0.5, 0.2836], ["In", 0.75, 0.75, 0.2836], ["As", 0.1151, 0.375, 0.2363], ["As", 0.385, 0.125, 0.2363], ["As", 0.1151, 0.875, 0.2363], ["As", 0.385, 0.625, 0.2363], ["As", 0.6151, 0.375, 0.2363], ["As", 0.885, 0.125, 0.2363], ["As", 0.6151, 0.875, 0.2363], ["As", 0.885, 0.625, 0.2363], ["Ga", 0.0, 0.25, 0.1891], ["In", 0.25, 0.0, 0.1891], ["Ga", 0.0, 0.75, 0.1891], ["In", 0.25, 0.5, 0.1891], ["Ga", 0.5, 0.25, 0.1891], ["In", 0.75, 0.0, 0.1891], ["Ga", 0.5, 0.75, 0.1891], ["In", 0.75, 0.5, 0.1891], ["As", 0.1151, 0.125, 0.1418], ["As", 0.385, 0.375, 0.1418], ["As", 0.1151, 0.625, 0.1418], ["As", 0.385, 0.875, 0.1418], ["As", 0.6151, 0.125, 0.1418], ["As", 0.885, 0.375, 0.1418], ["As", 0.6151, 0.625, 0.1418], ["As", 0.885, 0.875, 0.1418], ["Ga", 0.9968, 0.9973, 0.0935], ["In", 0.2446, 0.2544, 0.095], ["Ga", 0.0029, 0.5039, 0.0936], ["In", 0.2476, 0.7519, 0.0912], ["Ga", 0.5017, 0.9946, 0.0943], ["In", 0.7494, 0.2499, 0.0981], ["Ga", 0.4889, 0.5132, 0.0968], ["In", 0.7524, 0.7543, 0.0909], ["As", 0.124, 0.3883, 0.046], ["As", 0.3705, 0.1123, 0.0502], ["As", 0.1139, 0.8797, 0.0411], ["As", 0.3816, 0.6252, 0.0426], ["As", 0.6129, 0.3874, 0.0593], ["As", 0.8676, 0.1157, 0.0511], ["As", 0.6222, 0.8879, 0.0429], ["As", 0.8927, 0.6253, 0.0422], ["Ga", 0.9801, 0.2599, 0.0163], ["In", 0.2176, 0.0363, 0.9937], ["Ga", 0.0267, 0.7332, 0.9935], ["In", 0.289, 0.4679, 0.9912], ["Ga", 0.4981, 0.2498, 0.0219], ["In", 0.7143, 0.0532, 0.9921], ["Ga", 0.5075, 0.7546, 0.9997], ["In", 0.753, 0.4813, 0.0061], ["O", 0.0034, 0.4171, 0.5925], ["O", 0.1004, 0.0674, 0.4986], ["O", 0.6016, 0.2105, 0.6844], ["O", 0.4096, 0.7766, 0.6742], ["Be", 0.9988, 0.4113, 0.7458], ["O", 0.5335, 0.5802, 0.6545], ["Be", 0.5331, 0.5251, 0.7017], ["Be", 0.7804, 0.1032, 0.8979], ["Be", 0.1127, 0.7866, 0.5952], ["Hf", 0.7061, 0.6379, 0.6493], ["O", 0.4419, 0.862, 0.9639], ["O", 0.4142, 0.6779, 0.9039], ["O", 0.233, 0.1134, 0.7331], ["Be", 0.7759, 0.6441, 0.5671], ["O", 0.9985, 0.1604, 0.591], ["Be", 0.0021, 0.1351, 0.8618], ["Be", 0.0511, 0.5608, 0.8471], ["Be", 0.6795, 0.4259, 0.805], ["Hf", 0.9084, 0.8981, 0.9032], ["O", 0.0903, 0.4332, 0.8618], ["O", 0.885, 0.1387, 0.7125], ["O", 0.1961, 0.8806, 0.7312], ["O", 0.8301, 0.3722, 0.4977], ["O", 0.7018, 0.023, 0.7187], ["O", 0.1014, 0.6086, 0.8012], ["O", 0.9084, 0.0462, 0.8648], ["O", 0.273, 0.4471, 0.7253], ["Be", 0.0877, 0.6199, 0.5288], ["O", 0.8864, 0.4107, 0.907], ["O", 0.2785, 0.7363, 0.8001], ["Hf", 0.3303, 0.2533, 0.5961], ["O", 0.2754, 0.0847, 0.5943], ["Be", 0.7531, 0.4169, 0.5371], ["O", 0.9193, 0.8739, 0.4901], ["Be", 0.9114, 0.5738, 0.6934], ["O", 0.7224, 0.7247, 0.8165], ["O", 0.0458, 0.1108, 0.7757], ["O", 0.2252, 0.1232, 0.9351], ["Be", 0.8622, 0.4732, 0.8101], ["Be", 0.0325, 0.2773, 0.6113], ["O", 0.8771, 0.7939, 0.8569], ["Be", 0.1665, 0.9359, 0.8652], ["O", 0.6534, 0.9307, 0.5582], ["Be", 0.5114, 0.1064, 0.6702], ["Be", 0.0935, 0.3508, 0.6738], ["O", 0.5086, 0.7479, 0.81], ["Hf", 0.3173, 0.3063, 0.8203], ["O", 0.671, 0.098, 0.4992], ["Be", 0.4924, 0.4455, 0.8428], ["Be", 0.1408, 0.443, 0.6107], ["O", 0.5997, 0.7812, 0.8872], ["Be", 0.2551, 0.5028, 0.5282], ["O", 0.8314, 0.1644, 0.7906], ["Be", 0.6125, 0.7786, 0.8382], ["O", 0.498, 0.3093, 0.8282], ["O", 0.9791, 0.5375, 0.7333], ["O", 0.86, 0.0086, 0.5584], ["O", 0.5901, 0.6426, 0.9709], ["O", 0.224, 0.5068, 0.5773], ["O", 0.6655, 0.5409, 0.712], ["Be", 0.8332, 0.0227, 0.6889], ["Be", 0.7304, 0.0387, 0.5461], ["O", 0.2323, 0.4892, 0.9287], ["Be", 0.4479, 0.837, 0.5186], ["Hf", 0.2202, 0.785, 0.6757], ["O", 0.7728, 0.7485, 0.5311], ["Be", 0.6961, 0.0702, 0.6257], ["Be", 0.655, 0.806, 0.5448], ["Hf", 0.5769, 0.6133, 0.9095], ["O", 0.2647, 0.2853, 0.8794], ["O", 0.4248, 0.3474, 0.98], ["O", 0.0809, 0.8876, 0.8993], ["O", 0.6226, 0.7858, 0.7365], ["O", 0.0903, 0.3087, 0.9265], ["O", 0.6923, 0.4134, 0.9487], ["Be", 0.3976, 0.8032, 0.8], ["O", 0.2225, 0.2336, 0.5427], ["Hf", 0.4376, 0.8417, 0.9021], ["Be", 0.8092, 0.3362, 0.9441], ["O", 0.8036, 0.9383, 0.7945], ["Hf", 0.3082, 0.5775, 0.7652], ["Be", 0.1061, 0.0412, 0.8099], ["O", 0.748, 0.6056, 0.8917], ["O", 0.122, 0.4771, 0.6606], ["O", 0.5772, 0.019, 0.6393], ["Hf", 0.5475, 0.1275, 0.8468], ["O", 0.237, 0.7441, 0.6068], ["Be", 0.2271, 0.5304, 0.6848], ["Be", 0.1279, 0.2042, 0.9499], ["O", 0.7669, 0.5111, 0.7784], ["Be", 0.829, 0.3114, 0.8773], ["Be", 0.8065, 0.0492, 0.8238], ["O", 0.4663, 0.4021, 0.687], ["Be", 0.4328, 0.6667, 0.6441], ["O", 0.1452, 0.6944, 0.9549], ["O", 0.4608, 0.0207, 0.7063], ["O", 0.5175, 0.1907, 0.9025], ["O", 0.3343, 0.4188, 0.5011], ["Hf", 0.3907, 0.091, 0.7567], ["O", 0.4653, 0.5834, 0.7425], ["Be", 0.5304, 0.6474, 0.5597], ["Be", 0.5039, 0.2854, 0.6689], ["Hf", 0.6239, 0.6378, 0.7716], ["Be", 0.3678, 0.9852, 0.8378], ["O", 0.9475, 0.7741, 0.9448], ["O", 0.8524, 0.5162, 0.6541], ["O", 0.1693, 0.3004, 0.6245], ["O", 0.8135, 0.3355, 0.7192], ["O", 0.1286, 0.095, 0.8582], ["Be", 0.9353, 0.738, 0.6442], ["Be", 0.3453, 0.785, 0.5796], ["Hf", 0.9218, 0.8434, 0.555], ["O", 0.4486, 0.3962, 0.601], ["O", 0.1976, 0.6011, 0.5037], ["O", 0.4006, 0.2749, 0.755], ["O", 0.5857, 0.5156, 0.8199], ["Be", 0.1864, 0.3836, 0.9014], ["O", 0.5092, 0.4531, 0.8948], ["O", 0.9624, 0.2599, 0.855], ["O", 0.8574, 0.7294, 0.6034], ["Be", 0.6042, 0.2292, 0.5636], ["Hf", 0.5534, 0.8711, 0.6892], ["O", 0.6064, 0.1941, 0.9838], ["O", 0.0601, 0.7727, 0.6449], ["O", 0.9094, 0.5642, 0.845], ["Be", 0.773, 0.9394, 0.7464], ["O", 0.0508, 0.7241, 0.5543], ["O", 0.3961, 0.9079, 0.5986], ["Hf", 0.5105, 0.0171, 0.575], ["Be", 0.5281, 0.2828, 0.7792], ["O", 0.42, 0.6707, 0.5909], ["O", 0.217, 0.6482, 0.7145], ["Be", 0.2919, 0.6073, 0.6019], ["O", 0.8139, 0.516, 0.5595], ["Be", 0.9268, 0.118, 0.7591], ["Hf", 0.1256, 0.0811, 0.5602], ["O", 0.0738, 0.9225, 0.5781], ["O", 0.0052, 0.5225, 0.5189], ["O", 0.6531, 0.6381, 0.5876], ["Be", 0.0011, 0.6355, 0.7678], ["Be", 0.919, 0.2666, 0.6989], ["O", 0.3501, 0.4736, 0.8169], ["O", 0.8716, 0.9114, 0.7139], ["O", 0.8748, 0.7005, 0.6871], ["Be", 0.0622, 0.3455, 0.8225], ["O", 0.7845, 0.2303, 0.9125], ["Be", 0.8064, 0.6775, 0.8542], ["Hf", 0.7094, 0.1943, 0.7347], ["O", 0.1622, 0.2894, 0.7952], ["O", 0.5203, 0.5288, 0.5322], ["Be", 0.126, 0.2088, 0.7544], ["O", 0.3265, 0.8039, 0.5285], ["Be", 0.2097, 0.9973, 0.7078], ["O", 0.6795, 0.1322, 0.5813], ["Be", 0.8465, 0.8126, 0.8057], ["Be", 0.3016, 0.9801, 0.6213], ["Be", 0.2249, 0.8708, 0.78], ["O", 0.9573, 0.3828, 0.7921], ["O", 0.9627, 0.3088, 0.6539], ["O", 0.3613, 0.9286, 0.7879], ["Be", 0.8437, 0.5212, 0.8868], ["O", 0.7785, 0.3617, 0.8342], ["O", 0.1307, 0.6639, 0.8769], ["Hf", 0.5492, 0.3236, 0.9359], ["O", 0.6423, 0.351, 0.5522], ["O", 0.3611, 0.1232, 0.8234], ["O", 0.707, 0.0859, 0.8553], ["O", 0.0777, 0.1565, 0.9906], ["Be", 0.1912, 0.61, 0.9199], ["O", 0.2345, 0.9581, 0.6614], ["O", 0.7897, 0.0044, 0.934], ["Be", 0.8965, 0.789, 0.7238], ["O", 0.8189, 0.0523, 0.6396], ["O", 0.4938, 0.9699, 0.8561], ["O", 0.0566, 0.3049, 0.7218], ["O", 0.4766, 0.1861, 0.5629], ["Be", 0.221, 0.1594, 0.8878], ["O", 0.6371, 0.3469, 0.7631], ["O", 0.8668, 0.3404, 0.9895], ["Be", 0.3737, 0.3688, 0.7213], ["Be", 0.8745, 0.2805, 0.8114], ["Be", 0.9398, 0.4848, 0.5581], ["Be", 0.5346, 0.4274, 0.5635], ["Be", 0.8929, 0.079, 0.5993], ["Be", 0.9272, 0.426, 0.6349], ["Be", 0.1728, 0.6928, 0.8286], ["O", 0.1417, 0.9183, 0.8145], ["Be", 0.0835, 0.7602, 0.9154], ["O", 0.6589, 0.7946, 0.6515], ["Be", 0.0066, 0.3595, 0.8938], ["O", 0.4633, 0.9681, 0.5137], ["O", 0.3278, 0.5616, 0.649], ["O", 0.9228, 0.7434, 0.7696], ["O", 0.2971, 0.9192, 0.8737], ["O", 0.4167, 0.1987, 0.6505], ["Be", 0.4374, 0.4785, 0.642], ["O", 0.5635, 0.1468, 0.7775], ["O", 0.5449, 0.756, 0.528], ["Be", 0.7331, 0.4358, 0.7359]]}, "definitions": "The barrier for holes is the channel's valence edge less the insulator's, and that for electrons is the insulator's conduction edge less the channel's. By our own rule, the glass's valence edge passes over one filled level for every 20 anions, which in oxides usually puts it 0.2 to 0.7 eV under the highest, and with nitrogen can put it further. Its conduction edge passes over up to as many empty levels that are spread over fewer than ten atoms.", "run_times": ["r²SCAN and HSE06 on the channel's crystal in our DFT code (8 atoms): 279 s on 16 vCPUs (AMD EPYC).", "melt, quench and vibrations of the glass with PET-MAD, 6 runs (132 atoms): 2,787 to 2,950 s each on 4 vCPUs (AMD EPYC).", "r²SCAN relaxation of the glass in our DFT code, 6 runs (132 atoms): 144 to 952 s each on 16 vCPUs (AMD EPYC, Intel Xeon).", "levels of the glass in our DFT code, once with HSE06 and twice with dielectric-dependent PBE0, 6 runs (132 atoms): 293 to 838 s each on 16 vCPUs (AMD EPYC, Intel Xeon).", "melt and quench of the insulator on the channel with PET-MAD, 10 runs (287 atoms): 666 to 1,872 s each on 16 vCPUs (AMD EPYC, Intel Xeon).", "r²SCAN relaxation of the stack in our DFT code, 10 runs (287 atoms): 235 to 512 s each on 16 vCPUs (AMD EPYC, Intel Xeon)."]}